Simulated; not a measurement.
{"formula": "FeIn(AsO4)2", "space_group": "I-4m2", "property": "electronic permittivity and Born charges", "method": {"name": "HSE06 perturbation theory, with the ions held, on the structure from r²SCAN+U (U = 2.5 eV on Fe), in its magnetic order and averaged over that order's domains", "program": "dft", "known_error": "In our tests of HSE06 on 15 magnetic insulators, beside four in which it gave no value or didn't finish, the electronic permittivity was typically 6% from the measured one, and no crystal's mean error was much over 10%, except in two compounds of Eu, whose values were 20 and 51% too high."}, "notes": ["The indices and the reflectance, at normal incidence, hold well below the gap and above the vibrations, and the polarisability is by Clausius and Mossotti's relation. A single permittivity is a mean over directions, and the single index and the reflectance follow from the mean electronic permittivity. The principal indices are listed lowest first, and the birefringence is their spread.", "Tensors have x along a and y in the plane of a and b, and a Born tensor is that of the atom at its site's listed position, with a row for each direction of the field. An element's sites are numbered in the structure's order.", "The structure's stability wasn't tested in HSE06.", "The remaining notes are on the crystal's structure and ground state.", "In our tests on oxides, the gap in r²SCAN with a U missed measured ones by 0.5 eV on average, and was about as often too wide as too narrow.", "r²SCAN+U can choose the wrong magnetic order, or give one to a crystal that really has none."], "values": {"electronic_permittivity": 4.1, "refractive_index": 2.03, "principal_refractive_indices": [1.969, 1.969, 2.136], "birefringence": 0.167, "reflectance_below_the_gap": 0.115, "electronic_polarisability_Å3_per_formula_unit": 16.7, "electronic_permittivity_tensor": [[3.88, 0, 0], [0, 3.88, 0], [0, 0, 4.56]], "born_charges_e": [{"site": "Fe", "mean": 4.28, "tensor": [[4.17, 0, 0], [0, 4.17, 0], [0, 0, 4.48]]}, {"site": "In", "mean": 3.84, "tensor": [[3.88, 0, 0], [0, 3.88, 0], [0, 0, 3.76]]}, {"site": "As1", "mean": 3.65, "tensor": [[3.05, 0, 0], [0, 3.05, 0], [0, 0, 4.85]]}, {"site": "As2", "mean": 4.03, "tensor": [[3.82, 0, 0], [0, 3.82, 0], [0, 0, 4.44]]}, {"site": "O1", "mean": -1.91, "tensor": [[-2.3, 0, -0.39], [0, -1.08, 0], [-0.24, 0, -2.34]]}, {"site": "O2", "mean": -2.04, "tensor": [[-2.93, 0, -0.76], [0, -1.15, 0], [-0.5, 0, -2.04]]}]}, "structure": {"cell": {"a": 6.682, "c": 6.151}, "sites": [["Fe", "2a", 0, 0, 0], ["In", "2c", 0, 0.5, 0.25], ["As", "2b", 0, 0, 0.5], ["As", "2d", 0, 0.5, 0.75], ["O", "8i", 0.1832, 0, 0.6878], ["O", "8i", 0.3087, 0, 0.0694]], "relaxed_in": "r²SCAN+U (U = 2.5 eV on Fe)", "starting_structure": "a calculated one from the Alexandria database"}, "ground_state": {"method": "r²SCAN+U", "program": "dft", "energy_above_hull_meV_per_atom": 75, "magnetic_order": "antiferromagnetic"}, "run_times": {"this_property": ["HSE06 single point (24 atoms, 18 k-points, spin-polarised): 52 s on 16 vCPUs (Intel Xeon).", "HSE06 DFPT permittivity and Born charges with their ground state (24 atoms, 18 k-points, further k-points of its own for the field's response, spin-polarised): 4.4 min on 32 vCPUs (Intel Xeon).", "Together these used 2.6 vCPU-hours."]}}